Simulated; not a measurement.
{"material": "amorphous La₉₃Ti₇ oxide", "family": "amorphous high-κ oxides", "design": {"base": "La", "second": "Ti", "second_percent": 7, "third": null, "third_percent": 0, "fourth": null, "fourth_percent": 0, "nitrogen": 0}, "nominal_atomic_percent": {"La": 36.69, "O": 60.55, "Ti": 2.76}, "method": "One cell of this glass, which learned potentials quenched from the melt and DFT then relaxed. One cell's values scatter about the glass's. Springs kept the hot anions from pairing. So fast a quench leaves more disorder than a real glass has, and the composition may really crystallise or unmix. VASP then calculated the cells in r²SCAN+rVV10 at one k-point, without spin. A cell counts as relaxed if no force is over 0.15 eV/Å. A learned potential proposes how the ions follow a strain or a field, and directions in which it slides are pinned. That can leave one cell's modulus a fifth too high. The moduli are Voigt's averages, an upper bound. Neighbours are counted within 1.32 times the cation's usual distance to its three nearest anions, and their means are over the cations. The mean bond length averages each kind of bond's median. The formation energy is from the elements' crystals and molecules, whose runs had their own cutoff and k-meshes, with no correction. The electrons' responses are plain r²SCAN's. The spectrum is of independent electrons on a finer mesh, with the empty bands raised by HSE06's shift. Tauc's line is fitted where α is 30,000 to 200,000 per cm, and no gap is given where it ends well below the cells' lowest transitions. The index is at 633 nm, from ε∞ in a finite field, with that spectrum's dispersion.", "check_against_measurements": {"summary": "Against measurements on dense films and bulk glasses of oxides and oxynitrides, this method's mean error, and its root-mean-square error in a change, were: density 1% low and 5% (45 cases); Young's modulus 18% low and 21% (29 cases); index 1% high and 3% (34 cases); dielectric constant κ 3% low and 37% (76 cases); Tauc gap 13% low and 23% (31 cases, and 1 with no value). Over amorphous materials of all sorts, they were 1% high and 2% for 50 bond lengths, and 1% high and 13% for 53 coordination numbers. No formation energy or thermal conductivity was compared.", "properties": {"density": {"bar": "met", "least_change_taken_as_resolved": "12%"}, "Young's modulus": {"bar": "missed, with an error in a change of 21% (23% among films), against a bar of 11% and 64% for predicting no change", "least_change_taken_as_resolved": "26%"}, "refractive index": {"bar": "missed, with an error in a change of 4.1% among films, against a bar of 3.5% and 19% for predicting no change", "least_change_taken_as_resolved": "7%"}, "dielectric constant κ": {"bar": "missed, with an error in a change of 37% (45% among films), against a bar of 15% and 90% for predicting no change", "least_change_taken_as_resolved": "57%"}, "Tauc gap": {"bar": "missed, with an error in a change of 23%, against a bar of 9% and 39% for predicting no change", "least_change_taken_as_resolved": "26%"}, "mean bond length": {"bar": "missed, with an error in a change of 2.7% among films, against a bar of 2% and 22% for predicting no change", "least_change_taken_as_resolved": "4%"}, "mean coordination number": {"bar": "missed, with an error in a change of 13% (15% among films), against a bar of 10% and 69% for predicting no change", "least_change_taken_as_resolved": "17%"}}}, "known_limit": "In the comparison with measurements, five of nine films with much La or Zr had a calculated κ of 1.6 to 1.8 times the measured one, though two of LaLuO₃ had a third too little. So a rise in κ that comes from adding either may not be real.", "atoms_in_the_cell": {"La": 36, "O": 60, "Ti": 3}, "density_g_per_cm3": 6.057, "youngs_modulus_gpa": 74.158, "mean_coordination": 6.282, "mean_bond_length_angstrom": 2.424, "formation_energy_ev_per_atom": -3.625, "static_dielectric_constant": 25.217, "refractive_index": 2.085, "tauc_gap_ev": 4.839, "bulk_modulus_gpa": 78.773, "shear_modulus_gpa": 27.607, "electronic_dielectric_constant": 4.204, "hse06_gap_between_levels_at_gamma_ev": 4.713, "failures": [], "structure_from_the_learned_potential": {"cubic_cell_side_angstrom": 11.893, "positions_angstrom": {"La": [[8.709, 8.252, 3.309], [0.803, 6.366, 9.974], [9.624, 6.458, 6.302], [7.104, 10.873, 9.313], [7.603, 4.113, 3.432], [7.745, 2.052, 6.962], [5.181, 1.944, 9.825], [0.871, 3.506, 0.195], [11.142, 3.324, 7.499], [11.738, 9.934, 0.231], [0.844, 0.683, 5.854], [6.688, 8.491, 6.637], [1.917, 6.623, 2.286], [5.363, 7.147, 3.626], [3.296, 9.158, 5.783], [10.276, 0.717, 9.758], [1.782, 6.052, 6.066], [9.314, 8.265, 9.865], [4.37, 4.548, 0.35], [8.233, 10.501, 0.745], [0.462, 9.419, 7.974], [0.099, 9.497, 3.979], [6.021, 1.355, 1.006], [4.345, 0.681, 6.559], [6.02, 10.871, 3.728], [10.114, 6.129, 0.726], [5.97, 4.958, 6.501], [9.794, 0.705, 3.548], [1.855, 0.543, 10.137], [11.775, 3.815, 3.823], [7.622, 4.535, 9.84], [3.801, 3.27, 4.034], [4.458, 6.908, 8.961], [2.199, 0.621, 2.324], [6.725, 7.321, 0.361], [3.601, 9.59, 1.089]], "O": [[2.679, 10.685, 8.285], [6.899, 6.48, 8.085], [11.383, 7.825, 11.159], [10.492, 7.762, 4.681], [3.67, 4.936, 7.641], [1.309, 8.857, 1.844], [3.245, 2.506, 11.406], [9.604, 10.528, 10.769], [0.006, 5.322, 2.015], [4.525, 11.635, 1.908], [1.963, 11.113, 0.353], [1.61, 2.801, 2.42], [7.513, 6.97, 5.014], [7.579, 0.358, 2.365], [11.477, 5.116, 5.881], [7.911, 9.777, 5.023], [9.242, 2.901, 8.764], [10.129, 10.43, 2.352], [7.132, 9.104, 10.903], [3.424, 8.625, 10.596], [2.302, 5.089, 4.021], [10.884, 7.368, 8.234], [5.477, 2.457, 5.667], [8.859, 0.085, 7.888], [0.24, 10.696, 9.836], [1.145, 4.249, 8.722], [9.132, 8.252, 0.929], [5.482, 5.919, 10.708], [6.652, 9.057, 2.257], [2.188, 5.473, 11.766], [4.339, 6.802, 1.582], [0.363, 0.045, 3.583], [1.71, 7.756, 4.571], [8.56, 9.401, 7.707], [9.68, 3.053, 2.921], [8.235, 4.246, 5.791], [4.645, 7.223, 6.054], [6.084, 0.663, 8.073], [3.237, 1.896, 8.414], [8.472, 6.358, 10.921], [5.227, 10.51, 5.88], [4.457, 11.405, 10.403], [1.254, 10.242, 5.929], [6.274, 3.456, 8.365], [4.121, 9.229, 3.545], [6.291, 3.304, 11.357], [10.584, 10.857, 5.744], [3.024, 0.939, 4.579], [11.237, 4.906, 11.002], [0.035, 1.444, 11.293], [2.087, 7.659, 7.943], [8.226, 0.444, 5.298], [7.25, 0.431, 11.067], [7.812, 6.032, 2.185], [0.126, 1.276, 8.192], [1.875, 3.184, 6.228], [11.02, 2.12, 5.402], [5.471, 4.953, 4.244], [5.21, 9.189, 8.511], [5.298, 3.163, 2.215]], "Ti": [[8.919, 10.871, 6.31], [2.551, 3.511, 7.852], [3.876, 9.99, 9.467]]}}, "structure_relaxed_by_dft": {"cubic_cell_side_angstrom": 11.872, "positions_angstrom": {"La": [[8.655, 8.221, 3.319], [0.683, 6.302, 9.931], [9.525, 6.405, 6.334], [7.121, 10.891, 9.312], [7.557, 4.056, 3.391], [7.718, 2.061, 6.925], [5.201, 2.012, 9.796], [0.845, 3.507, 0.218], [11.118, 3.271, 7.453], [11.73, 9.904, 0.256], [0.836, 0.645, 5.833], [6.714, 8.485, 6.655], [1.903, 6.609, 2.282], [5.304, 7.124, 3.642], [3.286, 9.162, 5.796], [10.244, 0.723, 9.765], [1.716, 6.036, 6.064], [9.274, 8.219, 9.797], [4.359, 4.541, 0.334], [8.237, 10.472, 0.743], [0.469, 9.394, 8.04], [0.075, 9.453, 4.003], [6.023, 1.339, 0.968], [4.336, 0.65, 6.588], [6.012, 10.889, 3.743], [10.034, 6.095, 0.764], [6.002, 5.002, 6.52], [9.784, 0.684, 3.546], [1.87, 0.566, 10.134], [11.735, 3.786, 3.813], [7.733, 4.52, 9.808], [3.796, 3.255, 4.081], [4.261, 6.932, 8.962], [2.235, 0.631, 2.318], [6.666, 7.312, 0.334], [3.615, 9.57, 1.113]], "O": [[2.719, 10.702, 8.269], [7.459, 6.415, 7.931], [11.333, 7.82, 11.116], [10.425, 7.752, 4.675], [3.646, 4.914, 7.609], [1.29, 8.828, 1.863], [3.232, 2.504, 11.378], [9.56, 10.496, 10.69], [11.862, 5.321, 2.02], [4.549, 11.604, 1.892], [1.989, 11.097, 0.368], [1.649, 2.825, 2.424], [7.435, 6.971, 4.974], [7.562, 0.358, 2.351], [11.434, 5.064, 5.861], [7.877, 9.755, 5.013], [9.238, 2.897, 8.741], [10.132, 10.446, 2.297], [7.076, 9.122, 10.916], [3.409, 8.668, 10.594], [2.363, 5.124, 4.035], [10.888, 7.309, 8.218], [5.434, 2.466, 5.712], [8.883, 0.126, 7.836], [0.26, 10.683, 9.858], [1.123, 4.229, 8.658], [9.114, 8.243, 0.949], [5.415, 5.932, 10.604], [6.593, 9.047, 2.249], [2.165, 5.442, 11.689], [4.33, 6.777, 1.565], [0.394, 0.043, 3.55], [1.698, 7.754, 4.592], [8.57, 9.436, 7.686], [9.673, 3.042, 2.882], [8.201, 4.209, 5.723], [4.654, 7.222, 6.185], [6.089, 0.695, 8.074], [3.241, 1.904, 8.409], [8.421, 6.372, 10.926], [5.232, 10.465, 5.909], [4.529, 11.433, 10.386], [1.201, 10.188, 5.979], [6.293, 3.516, 8.363], [4.083, 9.212, 3.561], [6.308, 3.339, 11.353], [10.523, 10.91, 5.601], [3.071, 0.863, 4.584], [11.114, 4.848, 10.994], [0.042, 1.464, 11.264], [2.073, 7.606, 8.002], [8.131, 0.436, 5.262], [7.338, 0.493, 11.029], [7.782, 5.987, 2.155], [0.152, 1.231, 8.166], [1.872, 3.14, 6.173], [10.97, 2.087, 5.385], [5.47, 4.939, 4.267], [5.215, 9.156, 8.531], [5.272, 3.122, 2.216]], "Ti": [[8.892, 10.885, 6.272], [2.538, 3.487, 7.803], [3.912, 10.018, 9.474]]}}, "run_times": ["melt and quench on the learned potential PET-MAD-S 1.6 (with VASP's single points, to correct its pressure), 6 runs (99 to 101 atoms): 8,314 to 14,111 s each on 4 vCPUs (AMD EPYC).", "r²SCAN+rVV10 relaxation in VASP, 6 runs (99 to 101 atoms): 585 to 9,013 s each on 16 vCPUs (AMD EPYC, Intel Xeon).", "r²SCAN response to a field in VASP, 4 runs (99 to 101 atoms): 2,275 to 4,674 s each on 16 vCPUs (AMD EPYC, Intel Xeon).", "r²SCAN+rVV10 force constants in VASP, 4 runs (99 to 101 atoms): 1,679 to 2,341 s each on 16 vCPUs (AMD EPYC).", "r²SCAN+rVV10 elastic constants in VASP, 6 runs (99 to 101 atoms): 2,365 to 4,185 s each on 16 vCPUs (AMD EPYC).", "HSE06 levels in VASP, 4 runs (99 to 101 atoms): 507 to 935 s each on 16 vCPUs (AMD EPYC).", "r²SCAN optical spectrum in VASP, 4 runs (99 to 101 atoms): 2,121 to 4,145 s each on 16 vCPUs (AMD EPYC, Intel Xeon)."]}